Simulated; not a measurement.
{"material": "amorphous P₁₁Si₇Se₈₂", "family": "infrared chalcogenide glasses", "design": {"base": "Se", "second": "P", "second_percent": 11, "third": "Si", "third_percent": 7, "fourth": null, "fourth_percent": 0}, "nominal_atomic_percent": {"P": 11.0, "Se": 82.0, "Si": 7.0}, "method": "One cell of this glass, which learned potentials quenched from the melt and DFT then relaxed. One cell's values scatter about the glass's. The melts were cooled under a load, which was chosen to bring six trial glasses near their measured densities. So fast a quench leaves more disorder than a real glass has, and the composition may really crystallise or unmix. VASP then calculated the cells in r²SCAN+rVV10 at one k-point, without spin. A cell counts as relaxed if no force is over 0.15 eV/Å. A learned potential proposes how the ions follow a strain or a field, and directions in which it slides are pinned. That can leave one cell's modulus a fifth too high. The moduli are Voigt's averages, an upper bound. Neighbours are counted within 0.4 Å of the sum of their covalent radii but not across four-membered rings, and their means are over the atoms. The mean bond length averages each kind of bond's median. The formation energy is from the elements' crystals and molecules, whose runs had their own cutoff and k-meshes, with no correction. The electrons' responses are plain r²SCAN's. The spectrum is of independent electrons on a finer mesh, with the empty bands raised by HSE06's shift. Tauc's line is fitted where α is 100,000 to 400,000 per cm. The index is at 1550 nm, from that spectrum alone. The index leaves out the defects' absorption, below the Tauc gap or under 0.25 eV in r²SCAN. A nearly gapless cell's index can be a fifth from the others'.", "check_against_measurements": {"summary": "Against measurements on chalcogenide films and glasses, this method's mean error, and its root-mean-square error in a change, were: density 3% low and 4% (32 cases, and 1 with no value); Young's modulus 14% low and 20% (32 cases); index 7% high and 11% (18 cases); dielectric constant κ 4% high and 24% (8 cases, and 2 with no value); Tauc gap 22% low and 29% (27 cases). Over amorphous materials of all sorts, they were 1% high and 2% for 50 bond lengths, and 1% high and 13% for 53 coordination numbers. Between like materials the Tauc gap did no better than predicting no change. There were too few cases to judge dielectric constant κ. No formation energy or thermal conductivity was compared.", "properties": {"density": {"bar": "met", "least_change_taken_as_resolved": "10%"}, "Young's modulus": {"bar": "missed, with an error in a change of 20%, against a bar of 13% and 44% for predicting no change", "least_change_taken_as_resolved": "22%"}, "refractive index": {"bar": "missed, with an error in a change of 11%, against a bar of 3.5% and 22% for predicting no change", "least_change_taken_as_resolved": "13%"}, "mean bond length": {"bar": "missed, with an error in a change of 2.7% among films, against a bar of 2% and 22% for predicting no change", "least_change_taken_as_resolved": "4%"}, "mean coordination number": {"bar": "missed, with an error in a change of 13% (15% among films), against a bar of 10% and 69% for predicting no change", "least_change_taken_as_resolved": "17%"}}, "failed": {"Tauc gap, between like materials": "an error in a change of 29%, against a bar of 9% and 24% for predicting no change"}}, "atoms_in_the_cell": {"P": 10, "Se": 80, "Si": 7}, "density_g_per_cm3": 3.895, "youngs_modulus_gpa": 13.578, "mean_coordination": 2.268, "mean_bond_length_angstrom": 2.325, "formation_energy_ev_per_atom": -0.027, "static_dielectric_constant": 11.719, "refractive_index": 2.626, "tauc_gap_ev": 1.481, "bulk_modulus_gpa": 11.571, "shear_modulus_gpa": 5.205, "electronic_dielectric_constant": 6.683, "hse06_gap_between_levels_at_gamma_ev": 1.458, "failures": [], "structure_from_the_learned_potential": {"cubic_cell_side_angstrom": 14.26, "positions_angstrom": {"P": [[11.731, 7.023, 6.469], [10.236, 8.178, 11.689], [5.523, 4.605, 2.058], [1.978, 2.83, 6.033], [4.956, 0.055, 13.592], [10.279, 14.024, 8.519], [10.11, 9.677, 4.388], [2.028, 3.743, 9.172], [13.671, 3.835, 2.259], [7.521, 1.985, 4.604]], "Se": [[2.62, 9.032, 2.264], [10.553, 13.682, 6.462], [9.313, 8.011, 2.748], [3.0, 12.985, 9.267], [6.693, 4.389, 10.799], [13.209, 9.238, 2.708], [10.887, 1.872, 9.23], [1.235, 9.468, 13.054], [5.584, 12.466, 0.192], [7.854, 3.907, 13.986], [5.648, 3.518, 8.826], [14.195, 5.993, 1.78], [14.027, 13.863, 7.611], [0.074, 13.165, 11.8], [13.779, 6.694, 5.464], [11.058, 4.919, 7.273], [1.383, 5.48, 10.488], [4.201, 3.281, 13.544], [8.171, 13.783, 9.208], [0.899, 1.499, 4.506], [4.857, 9.531, 2.791], [12.941, 10.708, 6.23], [12.694, 5.861, 12.586], [1.065, 1.953, 10.293], [5.53, 1.349, 4.52], [6.691, 5.804, 0.495], [8.04, 9.7, 5.454], [3.415, 8.245, 8.964], [6.197, 9.111, 13.694], [9.772, 8.385, 0.337], [9.694, 1.662, 11.203], [11.633, 12.668, 9.833], [12.21, 3.575, 3.752], [8.156, 7.452, 6.334], [2.548, 8.066, 0.066], [1.97, 9.434, 5.232], [11.044, 3.429, 0.025], [3.177, 0.099, 12.407], [3.037, 6.073, 4.137], [4.82, 11.721, 3.76], [6.398, 8.64, 11.445], [6.657, 0.823, 12.218], [3.447, 6.615, 10.674], [7.163, 11.948, 3.427], [10.174, 1.264, 0.34], [13.038, 12.604, 0.527], [4.571, 7.285, 7.213], [6.284, 5.449, 4.047], [0.149, 10.506, 9.514], [7.455, 13.776, 1.936], [12.56, 8.03, 11.798], [3.17, 1.3, 7.186], [9.006, 0.804, 3.435], [12.623, 4.427, 10.626], [11.044, 0.268, 12.678], [2.47, 11.282, 6.721], [10.128, 11.586, 3.428], [6.172, 10.984, 10.81], [13.312, 2.92, 0.224], [0.853, 12.274, 3.5], [3.414, 5.493, 1.873], [7.409, 4.039, 7.378], [8.11, 4.017, 3.683], [0.973, 13.503, 13.943], [10.183, 11.652, 11.335], [4.866, 1.71, 0.925], [9.532, 6.407, 10.431], [8.062, 11.908, 7.676], [6.8, 7.435, 8.165], [1.416, 2.733, 2.634], [3.022, 10.61, 11.929], [5.977, 11.188, 8.531], [3.733, 4.041, 5.2], [13.221, 13.432, 2.672], [0.546, 3.9, 7.365], [10.809, 6.142, 3.185], [8.472, 2.062, 6.665], [8.283, 10.117, 0.001], [12.592, 7.687, 8.512], [9.786, 9.68, 10.076]], "Si": [[0.343, 11.605, 7.521], [1.589, 11.828, 10.702], [6.267, 3.043, 12.558], [1.608, 0.442, 8.675], [12.945, 7.052, 3.395], [0.036, 10.356, 4.422], [11.464, 5.884, 9.283]]}}, "structure_relaxed_by_dft": {"cubic_cell_side_angstrom": 14.276, "positions_angstrom": {"P": [[11.67, 7.133, 6.507], [10.263, 8.252, 11.683], [5.543, 4.662, 2.284], [2.173, 2.653, 5.889], [5.02, 0.073, 13.641], [10.163, 13.95, 8.66], [10.155, 9.769, 4.548], [2.076, 3.734, 8.979], [13.76, 3.857, 2.403], [7.58, 1.968, 4.624]], "Se": [[2.525, 9.211, 2.07], [10.537, 13.483, 6.634], [9.545, 8.277, 2.865], [3.057, 12.94, 9.24], [6.604, 4.41, 10.84], [13.216, 9.274, 2.691], [10.792, 1.811, 9.285], [1.112, 9.48, 12.966], [5.686, 12.499, 0.242], [7.821, 4.076, 14.03], [5.623, 3.552, 8.838], [14.207, 6.031, 1.89], [14.076, 13.842, 7.603], [0.152, 13.2, 11.774], [13.746, 6.797, 5.594], [10.917, 5.023, 7.293], [1.28, 5.487, 10.188], [4.186, 3.271, 13.63], [8.08, 13.651, 9.31], [1.205, 1.396, 4.251], [4.831, 9.262, 2.687], [12.984, 10.684, 6.226], [12.619, 5.858, 12.597], [1.156, 1.985, 10.166], [5.566, 1.361, 4.503], [6.579, 5.866, 0.634], [7.982, 9.768, 5.636], [3.376, 8.276, 8.758], [5.975, 9.049, 13.544], [9.652, 8.344, 13.905], [9.729, 1.745, 11.337], [11.594, 12.671, 9.971], [12.419, 3.479, 3.954], [8.343, 7.563, 6.526], [2.346, 8.034, 14.261], [2.009, 9.51, 5.037], [11.074, 3.441, 0.2], [3.3, 0.018, 12.401], [3.012, 6.047, 4.39], [4.981, 11.358, 3.765], [6.105, 8.463, 11.289], [6.74, 0.881, 12.325], [3.307, 6.676, 10.498], [7.3, 11.799, 3.302], [10.185, 1.265, 0.431], [13.054, 12.72, 0.47], [4.665, 7.266, 7.121], [6.467, 5.532, 4.205], [0.183, 10.502, 9.482], [7.438, 13.749, 1.908], [12.587, 8.078, 11.896], [3.299, 1.171, 7.138], [9.058, 0.766, 3.508], [12.539, 4.493, 10.612], [11.143, 0.342, 12.76], [2.506, 11.257, 6.648], [10.219, 11.654, 3.526], [5.999, 10.814, 10.633], [13.35, 2.921, 0.37], [0.818, 12.357, 3.445], [3.526, 5.772, 2.094], [7.472, 4.013, 7.482], [8.176, 3.98, 3.681], [1.027, 13.52, 13.936], [10.217, 11.813, 11.633], [4.865, 1.707, 1.0], [9.447, 6.453, 10.619], [8.103, 11.749, 7.623], [6.817, 7.398, 8.234], [1.61, 2.927, 2.56], [2.999, 10.511, 11.874], [5.916, 11.089, 8.344], [3.919, 3.993, 5.172], [13.268, 13.615, 2.594], [0.64, 3.722, 7.106], [10.773, 6.337, 3.457], [8.485, 2.026, 6.716], [8.083, 10.07, 13.933], [12.423, 7.796, 8.603], [9.507, 9.873, 10.404]], "Si": [[0.392, 11.591, 7.481], [1.628, 11.825, 10.672], [6.247, 3.09, 12.647], [1.68, 0.377, 8.604], [12.954, 7.122, 3.486], [0.016, 10.427, 4.369], [11.33, 5.949, 9.316]]}}, "run_times": ["melt and quench on a learned NEP in LAMMPS, and an anneal on PET-MAD-S 1.6, 6 runs (97 to 104 atoms): 789 to 970 s each on 4 vCPUs (AMD EPYC, Intel Xeon).", "r²SCAN+rVV10 relaxation in VASP, 6 runs (97 to 104 atoms): 658 to 3,155 s each on 16 vCPUs (AMD EPYC, Intel Xeon).", "r²SCAN response to a field in VASP, 4 runs (97 to 104 atoms): 1,077 to 1,820 s each on 16 vCPUs (AMD EPYC, Intel Xeon).", "r²SCAN+rVV10 force constants in VASP, 4 runs (97 to 104 atoms): 521 to 812 s each on 16 vCPUs (AMD EPYC, Intel Xeon).", "r²SCAN+rVV10 elastic constants in VASP, 6 runs (97 to 104 atoms): 768 to 1,365 s each on 16 vCPUs (AMD EPYC, Intel Xeon).", "HSE06 levels in VASP, 4 runs (97 to 104 atoms): 197 to 277 s each on 16 vCPUs (AMD EPYC, Intel Xeon).", "r²SCAN optical spectrum in VASP, 4 runs (97 to 104 atoms): 399 to 633 s each on 16 vCPUs (AMD EPYC, Intel Xeon)."]}